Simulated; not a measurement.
{"material": "amorphous Mg₀.₇Hf₀.₃O₁.₃ on SiGe", "family": "amorphous insulators on silicon, germanium and other cubic channels", "design": {"channel": "SiGe", "host": "Mg", "guest": "Hf", "share": 0.3, "nitrogen": 0}, "what": "one periodic stack of amorphous Mg₀.₇Hf₀.₃O₁.₃ and SiGe(001), with two interfaces", "formula": "Hf18Mg42Ge44O94Si44", "method": "A stack is periodic, with two abrupt interfaces on SiGe(001), and has no native oxide, interlayer, hydrogen or fixed charge. The insulator has just enough extra anions to take the electrons of the faces' cut bonds. The channel is an unstrained, ordered cell of eight atoms, and not a random alloy. The insulator was melted and quenched between the faces by the learned potential PET-MAD, with every mass set to 25 u, under restraints that keep the channel whole, its back bonds free of anions, the anions apart and the film unpolarised. Then r²SCAN relaxed it for up to about eight steps at one k-point, with the channel's inner planes held, and lined up the two sides by the potentials at their atoms. The insulator's edges are medians over 6 cells of the glass alone, which PET-MAD quenched and r²SCAN relaxed. They are from PBE0 with 1/ε∞ of exact exchange, in one snapshot of PET-MAD's zero-point and 300 K vibrations. The channel's edges are HSE06's at r²SCAN's lattice, with the valence edge raised as spin–orbit coupling raises r²SCAN's. The code is our DFT code, but for the channel's lattice and spin–orbit shift and the glass's ε∞, which are VASP's.", "check_against_measurements": {"summary": "This method failed its check, against internal photoemission from one group on 12 channels and photoemission from seven groups on silicon. Between channels, a change in the insulator's conduction edge over the channel's valence edge was 0.68 eV off (root mean square), where 0.5 was allowed and predicting no change gives 0.70. A change of insulator was 0.69 eV off for electrons, against 0.64, and 0.87 for holes, against 0.92. Without silica, both were about twice as far off as predicting no change. Against internal photoemission, the conduction edges of insulators other than silica lay 0.5 eV too low on silicon, on average, and 0.5 eV too high on germanium. Barriers for holes were 0.7 eV too high on average, and Al₂O₃'s and HfO₂'s on silicon 0.9 to 2.3 eV too high. Nine of the alloy channels weren't compared, SiGe among them. The channel's gap, which the barrier for electrons subtracts, is unchecked, as are the density, the permittivity and the bonds.", "properties": {}}, "caveats": ["The potential feels no long-range field, and it sets where the ions near the interface end up, and so the interface's dipole. Melting eight pairs again in r²SCAN moved their mean barriers by up to 0.7 eV, and the standard errors leave that out.", "A stack has a gap if r²SCAN gives it over 0.3 eV at its one k-point. The others are averaged in, and the mean is unsound if they are the majority.", "By our own rule, a cell is partly crystallised if its cations' strongest Bragg peak is over half a perfect crystal's. Glassy ones have 0.15 to 0.4 of it, and some lie between.", "The hybrid's gaps of these glasses can miss those of real films by about 2 eV either way. Silica's is 9.9 eV against a measured 8.9 (Afanas'ev and Stesmans, 2000)."], "this_stack": {"electron_barrier_ev": 2.884, "hole_barrier_ev": 2.233, "r2scan_gap_at_one_k_point_ev": 0.464}, "mean_of_all_stacks": {"electron_barrier_ev": 1.833, "hole_barrier_ev": 3.284, "percent_with_a_gap": 90.0}, "partly_crystallised": false, "strongest_bragg_peak_of_the_cations": 0.204, "mean_atom_of_the_channel_faces": {"bonds_to_insulator_anions": 1.938, "bonds_to_insulator_cations": 0.125, "bonds_along_the_face": 0.0, "share_with_under_four_bonds": 0.062}, "largest_force_left_ev_angstrom": 0.138, "quench_ps": 13.8, "structure_from_learned_potential": {"lattice_angstrom": [[11.106, 0.0, 0.0], [0.0, 11.106, 0.0], [0.0, 0.0, 31.405]], "sites_fractional": [["Si", 0.0396, 0.021, 0.4499], ["Ge", 0.2438, 0.2533, 0.4437], ["Si", 0.0248, 0.519, 0.4375], ["Ge", 0.2407, 0.7386, 0.4561], ["Si", 0.536, 0.0143, 0.4467], ["Ge", 0.7379, 0.2474, 0.4322], ["Si", 0.5182, 0.5259, 0.4369], ["Ge", 0.7316, 0.7328, 0.4424], ["Si", 0.1294, 0.3804, 0.3946], ["Ge", 0.3852, 0.1214, 0.403], ["Si", 0.1325, 0.8751, 0.4025], ["Ge", 0.3741, 0.6425, 0.3991], ["Si", 0.6172, 0.3852, 0.3922], ["Ge", 0.895, 0.1208, 0.4007], ["Si", 0.6252, 0.8781, 0.3976], ["Ge", 0.8858, 0.6346, 0.3974], ["Si", 0.0053, 0.2515, 0.3537], ["Ge", 0.2512, 0.0011, 0.3564], ["Si", 0.0087, 0.7602, 0.3545], ["Ge", 0.2561, 0.5078, 0.3535], ["Si", 0.4995, 0.248, 0.3538], ["Ge", 0.7548, 0.0038, 0.3551], ["Si", 0.5037, 0.7547, 0.3535], ["Ge", 0.7544, 0.5069, 0.3531], ["Si", 0.1223, 0.125, 0.3094], ["Ge", 0.3778, 0.375, 0.3094], ["Si", 0.1223, 0.625, 0.3094], ["Ge", 0.3778, 0.875, 0.3094], ["Si", 0.6223, 0.125, 0.3094], ["Ge", 0.8778, 0.375, 0.3094], ["Si", 0.6223, 0.625, 0.3094], ["Ge", 0.8778, 0.875, 0.3094], ["Si", 0.0027, 0.0, 0.2652], ["Ge", 0.2472, 0.25, 0.2652], ["Si", 0.0027, 0.5, 0.2652], ["Ge", 0.2472, 0.75, 0.2652], ["Si", 0.5027, 0.0, 0.2652], ["Ge", 0.7472, 0.25, 0.2652], ["Si", 0.5027, 0.5, 0.2652], ["Ge", 0.7472, 0.75, 0.2652], ["Si", 0.1223, 0.375, 0.221], ["Ge", 0.3778, 0.125, 0.221], ["Si", 0.1223, 0.875, 0.221], ["Ge", 0.3778, 0.625, 0.221], ["Si", 0.6223, 0.375, 0.221], ["Ge", 0.8778, 0.125, 0.221], ["Si", 0.6223, 0.875, 0.221], ["Ge", 0.8778, 0.625, 0.221], ["Si", 0.0027, 0.25, 0.1768], ["Ge", 0.2472, 0.0, 0.1768], ["Si", 0.0027, 0.75, 0.1768], ["Ge", 0.2472, 0.5, 0.1768], ["Si", 0.5027, 0.25, 0.1768], ["Ge", 0.7472, 0.0, 0.1768], ["Si", 0.5027, 0.75, 0.1768], ["Ge", 0.7472, 0.5, 0.1768], ["Si", 0.1223, 0.125, 0.1326], ["Ge", 0.3778, 0.375, 0.1326], ["Si", 0.1223, 0.625, 0.1326], ["Ge", 0.3778, 0.875, 0.1326], ["Si", 0.6223, 0.125, 0.1326], ["Ge", 0.8778, 0.375, 0.1326], ["Si", 0.6223, 0.625, 0.1326], ["Ge", 0.8778, 0.875, 0.1326], ["Si", 0.0092, 0.996, 0.0871], ["Ge", 0.2564, 0.2438, 0.0878], ["Si", 0.0073, 0.4978, 0.0879], ["Ge", 0.2487, 0.7498, 0.0856], ["Si", 0.5041, 0.0027, 0.0855], ["Ge", 0.7495, 0.2474, 0.0868], ["Si", 0.5029, 0.5015, 0.0901], ["Ge", 0.7476, 0.75, 0.0905], ["Si", 0.1383, 0.3761, 0.0453], ["Ge", 0.3903, 0.1333, 0.0374], ["Si", 0.1287, 0.8756, 0.0382], ["Ge", 0.3897, 0.6271, 0.0442], ["Si", 0.6185, 0.3783, 0.046], ["Ge", 0.8923, 0.1285, 0.0437], ["Si", 0.6301, 0.8729, 0.0444], ["Ge", 0.8803, 0.6295, 0.0475], ["Si", 0.0305, 0.246, 0.0017], ["Ge", 0.2371, 0.0315, 0.9919], ["Si", 0.9908, 0.7498, 0.9994], ["Ge", 0.2869, 0.4793, 0.9995], ["Si", 0.5057, 0.279, 0.9931], ["Ge", 0.7856, 0.9738, 0.0019], ["Si", 0.5231, 0.7401, 0.0002], ["Ge", 0.7259, 0.5269, 0.005], ["Mg", 0.3595, 0.7562, 0.6753], ["Mg", 0.9146, 0.1443, 0.7324], ["Hf", 0.1331, 0.9062, 0.8571], ["O", 0.9865, 0.6014, 0.7992], ["Mg", 0.1289, 0.2481, 0.5236], ["Mg", 0.4225, 0.5947, 0.7409], ["O", 0.9164, 0.4153, 0.6352], ["O", 0.5931, 0.9213, 0.7962], ["O", 0.5196, 0.9565, 0.4928], ["O", 0.5283, 0.6964, 0.7023], ["O", 0.7554, 0.302, 0.4846], ["Mg", 0.4482, 0.9812, 0.8341], ["Mg", 0.9169, 0.5807, 0.6052], ["O", 0.8207, 0.2264, 0.8947], ["Hf", 0.3487, 0.0823, 0.7068], ["Mg", 0.8777, 0.7136, 0.758], ["O", 0.2286, 0.0786, 0.657], ["O", 0.089, 0.6106, 0.6375], ["O", 0.1254, 0.259, 0.8902], ["O", 0.1165, 0.1424, 0.9795], ["Mg", 0.7569, 0.8345, 0.6155], ["O", 0.0288, 0.6512, 0.9642], ["O", 0.6316, 0.3599, 0.8689], ["Hf", 0.3542, 0.6733, 0.8436], ["O", 0.2456, 0.5257, 0.9489], ["Hf", 0.1223, 0.3901, 0.85], ["O", 0.0366, 0.7696, 0.738], ["O", 0.1227, 0.1408, 0.4652], ["O", 0.4614, 0.8097, 0.9629], ["O", 0.7563, 0.7749, 0.4954], ["O", 0.2462, 0.7742, 0.8917], ["O", 0.5387, 0.3171, 0.5405], ["Mg", 0.6942, 0.0981, 0.8992], ["Mg", 0.7025, 0.9152, 0.5287], ["O", 0.335, 0.2394, 0.7316], ["Hf", 0.7952, 0.099, 0.5975], ["Mg", 0.9837, 0.1819, 0.9134], ["Hf", 0.6047, 0.5156, 0.8259], ["O", 0.5262, 0.6585, 0.7947], ["Mg", 0.8337, 0.9233, 0.6977], ["O", 0.4031, 0.3749, 0.9746], ["O", 0.2757, 0.7035, 0.7239], ["O", 0.0074, 0.0178, 0.708], ["Mg", 0.6049, 0.1031, 0.6695], ["O", 0.3831, 0.3715, 0.5994], ["Hf", 0.2846, 0.2243, 0.6193], ["Mg", 0.0138, 0.2868, 0.6042], ["Mg", 0.2708, 0.1545, 0.8963], ["O", 0.2041, 0.3096, 0.8022], ["Hf", 0.4153, 0.4486, 0.5371], ["O", 0.5374, 0.0933, 0.8735], ["O", 0.7721, 0.4882, 0.9515], ["O", 0.2676, 0.0315, 0.8485], ["Mg", 0.7145, 0.3372, 0.9247], ["Mg", 0.0567, 0.4604, 0.6707], ["O", 0.3948, 0.1046, 0.5796], ["O", 0.8616, 0.5712, 0.719], ["Mg", 0.5851, 0.8031, 0.75], ["O", 0.7627, 0.0096, 0.9478], ["Mg", 0.6747, 0.3445, 0.7534], ["Mg", 0.2711, 0.1481, 0.7928], ["Hf", 0.929, 0.447, 0.7625], ["Hf", 0.6175, 0.0818, 0.7657], ["O", 0.1067, 0.9142, 0.5838], ["Hf", 0.161, 0.6528, 0.7667], ["O", 0.1698, 0.3505, 0.6418], ["Mg", 0.9547, 0.4872, 0.9449], ["Mg", 0.3647, 0.4522, 0.9068], ["O", 0.4899, 0.5697, 0.8785], ["O", 0.9981, 0.7789, 0.8811], ["O", 0.0056, 0.5249, 0.887], ["O", 0.4421, 0.4594, 0.4722], ["Hf", 0.8679, 0.3901, 0.5268], ["O", 0.8134, 0.539, 0.5522], ["O", 0.4458, 0.1941, 0.6562], ["O", 0.2721, 0.5773, 0.5519], ["Mg", 0.8514, 0.9489, 0.8071], ["O", 0.7577, 0.7577, 0.8992], ["Hf", 0.8927, 0.6494, 0.8539], ["O", 0.7952, 0.0264, 0.752], ["Mg", 0.9821, 0.8599, 0.5435], ["O", 0.8974, 0.8537, 0.9793], ["O", 0.6189, 0.6376, 0.9802], ["Mg", 0.1449, 0.636, 0.9121], ["Mg", 0.4892, 0.9642, 0.5583], ["Mg", 0.6821, 0.6533, 0.5392], ["O", 0.6149, 0.2117, 0.7192], ["O", 0.7777, 0.9731, 0.8634], ["O", 0.1963, 0.8337, 0.6537], ["O", 0.8375, 0.9304, 0.5694], ["O", 0.0992, 0.4818, 0.7344], ["O", 0.6478, 0.0737, 0.5551], ["Mg", 0.2499, 0.005, 0.5708], ["O", 0.0435, 0.3912, 0.5461], ["Mg", 0.2664, 0.3953, 0.7509], ["Hf", 0.0639, 0.9832, 0.645], ["O", 0.9404, 0.8494, 0.6523], ["Mg", 0.3767, 0.8713, 0.9163], ["Mg", 0.528, 0.2359, 0.5951], ["O", 0.9676, 0.3168, 0.9629], ["Hf", 0.5102, 0.2484, 0.8418], ["O", 0.123, 0.6041, 0.4629], ["O", 0.9625, 0.3537, 0.818], ["O", 0.7564, 0.461, 0.7898], ["Mg", 0.6559, 0.8323, 0.8477], ["Mg", 0.7974, 0.3105, 0.8396], ["O", 0.4661, 0.8229, 0.8627], ["Hf", 0.701, 0.6224, 0.6893], ["O", 0.9567, 0.1233, 0.6289], ["O", 0.6003, 0.2406, 0.9574], ["O", 0.8689, 0.3088, 0.7248], ["O", 0.9471, 0.4459, 0.4713], ["O", 0.1608, 0.1702, 0.5759], ["O", 0.0275, 0.9561, 0.8085], ["O", 0.305, 0.5576, 0.7889], ["O", 0.4527, 0.1268, 0.7951], ["O", 0.3719, 0.2944, 0.8783], ["O", 0.242, 0.5345, 0.8672], ["Mg", 0.1147, 0.5521, 0.5278], ["Mg", 0.0996, 0.9301, 0.7525], ["O", 0.0219, 0.0053, 0.8996], ["O", 0.6482, 0.4453, 0.6951], ["Mg", 0.4526, 0.712, 0.5763], ["O", 0.2906, 0.0178, 0.9392], ["O", 0.8645, 0.2362, 0.5607], ["O", 0.7459, 0.5546, 0.8658], ["O", 0.6295, 0.1305, 0.4535], ["O", 0.6864, 0.2228, 0.629], ["O", 0.6078, 0.8135, 0.5703], ["O", 0.5115, 0.9941, 0.7132], ["O", 0.7634, 0.6621, 0.6327], ["O", 0.2119, 0.7745, 0.8119], ["O", 0.8109, 0.7711, 0.8125], ["O", 0.3515, 0.6595, 0.6251], ["O", 0.2492, 0.0134, 0.7518], ["O", 0.2649, 0.3156, 0.4943], ["O", 0.043, 0.6924, 0.5578], ["O", 0.6897, 0.2086, 0.8034], ["Hf", 0.1957, 0.7355, 0.5949], ["Hf", 0.8738, 0.8964, 0.91], ["Mg", 0.633, 0.2016, 0.5136], ["O", 0.5277, 0.578, 0.5479], ["Mg", 0.0605, 0.7383, 0.6781], ["Mg", 0.6576, 0.6193, 0.9162], ["O", 0.629, 0.6097, 0.4548], ["O", 0.728, 0.9866, 0.6486], ["O", 0.7464, 0.7809, 0.7223], ["O", 0.9896, 0.9512, 0.4896], ["Mg", 0.7777, 0.3451, 0.6657], ["O", 0.3379, 0.8484, 0.5678], ["Mg", 0.3095, 0.4916, 0.6416], ["O", 0.5216, 0.3875, 0.792], ["O", 0.3687, 0.4652, 0.7015], ["Mg", 0.4808, 0.3292, 0.699]]}, "structure_after_r2scan": {"lattice_angstrom": [[11.106, 0.0, 0.0], [0.0, 11.106, 0.0], [0.0, 0.0, 31.405]], "sites_fractional": [["Si", 0.0325, 0.0177, 0.4502], ["Ge", 0.2354, 0.2521, 0.4455], ["Si", 0.0201, 0.5185, 0.4391], ["Ge", 0.2347, 0.733, 0.4617], ["Si", 0.5321, 0.0125, 0.448], ["Ge", 0.7261, 0.2421, 0.4322], ["Si", 0.5101, 0.5191, 0.4377], ["Ge", 0.722, 0.7288, 0.4455], ["Si", 0.1224, 0.3776, 0.3961], ["Ge", 0.3812, 0.1228, 0.4054], ["Si", 0.1317, 0.8736, 0.4011], ["Ge", 0.3626, 0.646, 0.3983], ["Si", 0.6114, 0.3821, 0.3908], ["Ge", 0.888, 0.1189, 0.4], ["Si", 0.6207, 0.8752, 0.3991], ["Ge", 0.8776, 0.632, 0.3998], ["Si", 0.0028, 0.249, 0.354], ["Ge", 0.2503, 0.0016, 0.3567], ["Si", 0.0044, 0.7562, 0.3557], ["Ge", 0.252, 0.5034, 0.3543], ["Si", 0.4946, 0.2447, 0.3538], ["Ge", 0.7507, 0.9983, 0.3554], ["Si", 0.5013, 0.7514, 0.3543], ["Ge", 0.7518, 0.5046, 0.3536], ["Si", 0.1223, 0.125, 0.3094], ["Ge", 0.3778, 0.375, 0.3094], ["Si", 0.1223, 0.625, 0.3094], ["Ge", 0.3778, 0.875, 0.3094], ["Si", 0.6223, 0.125, 0.3094], ["Ge", 0.8778, 0.375, 0.3094], ["Si", 0.6223, 0.625, 0.3094], ["Ge", 0.8778, 0.875, 0.3094], ["Si", 0.0027, 0.0, 0.2652], ["Ge", 0.2472, 0.25, 0.2652], ["Si", 0.0027, 0.5, 0.2652], ["Ge", 0.2472, 0.75, 0.2652], ["Si", 0.5027, 0.0, 0.2652], ["Ge", 0.7472, 0.25, 0.2652], ["Si", 0.5027, 0.5, 0.2652], ["Ge", 0.7472, 0.75, 0.2652], ["Si", 0.1223, 0.375, 0.221], ["Ge", 0.3778, 0.125, 0.221], ["Si", 0.1223, 0.875, 0.221], ["Ge", 0.3778, 0.625, 0.221], ["Si", 0.6223, 0.375, 0.221], ["Ge", 0.8778, 0.125, 0.221], ["Si", 0.6223, 0.875, 0.221], ["Ge", 0.8778, 0.625, 0.221], ["Si", 0.0027, 0.25, 0.1768], ["Ge", 0.2472, 0.0, 0.1768], ["Si", 0.0027, 0.75, 0.1768], ["Ge", 0.2472, 0.5, 0.1768], ["Si", 0.5027, 0.25, 0.1768], ["Ge", 0.7472, 0.0, 0.1768], ["Si", 0.5027, 0.75, 0.1768], ["Ge", 0.7472, 0.5, 0.1768], ["Si", 0.1223, 0.125, 0.1326], ["Ge", 0.3778, 0.375, 0.1326], ["Si", 0.1223, 0.625, 0.1326], ["Ge", 0.3778, 0.875, 0.1326], ["Si", 0.6223, 0.125, 0.1326], ["Ge", 0.8778, 0.375, 0.1326], ["Si", 0.6223, 0.625, 0.1326], ["Ge", 0.8778, 0.875, 0.1326], ["Si", 0.0065, 0.9951, 0.0872], ["Ge", 0.2543, 0.2438, 0.0884], ["Si", 0.004, 0.4984, 0.0889], ["Ge", 0.2459, 0.7499, 0.0862], ["Si", 0.503, 0.0012, 0.0862], ["Ge", 0.7488, 0.2465, 0.0875], ["Si", 0.4997, 0.5025, 0.0904], ["Ge", 0.7448, 0.7508, 0.0905], ["Si", 0.1283, 0.3717, 0.0467], ["Ge", 0.3845, 0.1269, 0.039], ["Si", 0.1197, 0.868, 0.0383], ["Ge", 0.3796, 0.6234, 0.0436], ["Si", 0.6122, 0.3726, 0.0479], ["Ge", 0.886, 0.1238, 0.0432], ["Si", 0.6219, 0.8689, 0.0433], ["Ge", 0.8726, 0.6233, 0.0482], ["Si", 0.0287, 0.2363, 0.002], ["Ge", 0.2331, 0.0194, 0.9951], ["Si", 0.9763, 0.7437, 0.9995], ["Ge", 0.2704, 0.4745, 0.0008], ["Si", 0.4922, 0.2767, 0.9963], ["Ge", 0.7762, 0.9702, 0.0023], ["Si", 0.5188, 0.7281, 0.9994], ["Ge", 0.7217, 0.5141, 0.0067], ["Mg", 0.3171, 0.7382, 0.675], ["Mg", 0.8772, 0.1345, 0.7338], ["Hf", 0.1053, 0.8915, 0.857], ["O", 0.9452, 0.5898, 0.8], ["Mg", 0.1085, 0.2401, 0.524], ["Mg", 0.3774, 0.5818, 0.7415], ["O", 0.8843, 0.3968, 0.6384], ["O", 0.5571, 0.908, 0.7947], ["O", 0.5073, 0.945, 0.4919], ["O", 0.4828, 0.6863, 0.7032], ["O", 0.7449, 0.3167, 0.4806], ["Mg", 0.4183, 0.9658, 0.835], ["Mg", 0.8728, 0.561, 0.6117], ["O", 0.7927, 0.2232, 0.8952], ["Hf", 0.3138, 0.0676, 0.7059], ["Mg", 0.8336, 0.703, 0.7585], ["O", 0.1917, 0.069, 0.6572], ["O", 0.0433, 0.6023, 0.6361], ["O", 0.0971, 0.2481, 0.8887], ["O", 0.125, 0.1385, 0.9832], ["Mg", 0.7359, 0.8233, 0.6185], ["O", 0.0097, 0.6459, 0.9637], ["O", 0.5982, 0.3478, 0.8703], ["Hf", 0.3222, 0.6556, 0.8419], ["O", 0.2191, 0.5134, 0.9505], ["Hf", 0.0911, 0.3764, 0.8478], ["O", 0.9927, 0.7608, 0.7386], ["O", 0.1149, 0.1368, 0.4655], ["O", 0.4706, 0.7706, 0.9541], ["O", 0.7441, 0.7665, 0.499], ["O", 0.2182, 0.7631, 0.8927], ["O", 0.517, 0.299, 0.5374], ["Mg", 0.6697, 0.0916, 0.8999], ["Mg", 0.6697, 0.9036, 0.5305], ["O", 0.301, 0.2232, 0.7313], ["Hf", 0.761, 0.0878, 0.5991], ["Mg", 0.954, 0.173, 0.911], ["Hf", 0.5671, 0.5, 0.8293], ["O", 0.4706, 0.6327, 0.7986], ["Mg", 0.8036, 0.9123, 0.6991], ["O", 0.3877, 0.3713, 0.9791], ["O", 0.2251, 0.685, 0.722], ["O", 0.9721, 0.011, 0.7073], ["Mg", 0.5713, 0.0903, 0.6703], ["O", 0.3567, 0.3532, 0.597], ["Hf", 0.2572, 0.2079, 0.618], ["Mg", 0.9916, 0.2759, 0.6073], ["Mg", 0.2391, 0.1373, 0.8985], ["O", 0.1742, 0.2912, 0.8019], ["Hf", 0.3928, 0.4299, 0.5353], ["O", 0.5125, 0.0769, 0.8746], ["O", 0.7697, 0.4635, 0.9567], ["O", 0.2398, 0.0156, 0.8504], ["Mg", 0.6875, 0.3377, 0.9243], ["Mg", 0.0309, 0.4494, 0.6701], ["O", 0.3606, 0.0872, 0.5784], ["O", 0.8109, 0.5596, 0.7219], ["Mg", 0.5414, 0.8193, 0.7403], ["O", 0.7468, 0.0077, 0.9491], ["Mg", 0.637, 0.3341, 0.7553], ["Mg", 0.2409, 0.1306, 0.7928], ["Hf", 0.8891, 0.4364, 0.7626], ["Hf", 0.5853, 0.0731, 0.7675], ["O", 0.0716, 0.9034, 0.5835], ["Hf", 0.116, 0.6398, 0.7678], ["O", 0.1428, 0.3392, 0.6407], ["Mg", 0.9419, 0.4709, 0.9454], ["Mg", 0.331, 0.4378, 0.9071], ["O", 0.4497, 0.5572, 0.8816], ["O", 0.9654, 0.7675, 0.8804], ["O", 0.972, 0.5139, 0.8866], ["O", 0.4262, 0.4498, 0.4695], ["Hf", 0.8477, 0.3867, 0.5285], ["O", 0.7888, 0.5304, 0.5556], ["O", 0.4122, 0.1759, 0.6558], ["O", 0.2518, 0.5585, 0.5482], ["Mg", 0.8257, 0.9372, 0.8072], ["O", 0.7249, 0.7587, 0.9009], ["Hf", 0.8526, 0.6374, 0.8561], ["O", 0.7622, 0.0135, 0.7532], ["Mg", 0.9495, 0.849, 0.5411], ["O", 0.8828, 0.8487, 0.9804], ["O", 0.6157, 0.623, 0.9836], ["Mg", 0.1169, 0.6247, 0.9106], ["Mg", 0.4564, 0.9483, 0.5576], ["Mg", 0.6545, 0.6436, 0.5434], ["O", 0.5772, 0.1989, 0.7207], ["O", 0.7554, 0.9684, 0.8634], ["O", 0.1609, 0.8243, 0.6533], ["O", 0.807, 0.92, 0.5701], ["O", 0.0562, 0.4666, 0.734], ["O", 0.6117, 0.063, 0.5581], ["Mg", 0.2139, 0.9919, 0.5673], ["O", 0.0156, 0.3707, 0.5513], ["Mg", 0.2278, 0.3796, 0.7498], ["Hf", 0.0303, 0.9733, 0.6441], ["O", 0.906, 0.8388, 0.6525], ["Mg", 0.3568, 0.8503, 0.9167], ["Mg", 0.5008, 0.2111, 0.5911], ["O", 0.9648, 0.3005, 0.9625], ["Hf", 0.4772, 0.2332, 0.844], ["O", 0.1228, 0.6063, 0.4603], ["O", 0.9304, 0.3397, 0.8167], ["O", 0.7202, 0.448, 0.7946], ["Mg", 0.6281, 0.8289, 0.8461], ["Mg", 0.7658, 0.2998, 0.8393], ["O", 0.4423, 0.8063, 0.8629], ["Hf", 0.6562, 0.6118, 0.6905], ["O", 0.9257, 0.1155, 0.6258], ["O", 0.5818, 0.2366, 0.9594], ["O", 0.823, 0.2966, 0.7271], ["O", 0.9574, 0.4582, 0.4798], ["O", 0.1309, 0.1549, 0.5751], ["O", 0.0002, 0.9467, 0.8088], ["O", 0.2554, 0.5375, 0.7877], ["O", 0.4204, 0.1132, 0.797], ["O", 0.3432, 0.276, 0.8827], ["O", 0.2096, 0.5186, 0.8676], ["Mg", 0.0896, 0.5354, 0.5272], ["Mg", 0.0637, 0.9205, 0.7517], ["O", 0.0009, 0.9957, 0.9011], ["O", 0.6071, 0.4338, 0.6969], ["Mg", 0.4141, 0.6921, 0.573], ["O", 0.2827, 0.9992, 0.9425], ["O", 0.803, 0.228, 0.5558], ["O", 0.6984, 0.5562, 0.8713], ["O", 0.6316, 0.1225, 0.4577], ["O", 0.6534, 0.2104, 0.6307], ["O", 0.5722, 0.7992, 0.5694], ["O", 0.4783, 0.9776, 0.7129], ["O", 0.7234, 0.6488, 0.6342], ["O", 0.1781, 0.758, 0.8125], ["O", 0.7762, 0.7612, 0.8137], ["O", 0.3125, 0.645, 0.6237], ["O", 0.2179, 0.9962, 0.7515], ["O", 0.2457, 0.3146, 0.4969], ["O", 0.027, 0.687, 0.5513], ["O", 0.6578, 0.1958, 0.8052], ["Hf", 0.1596, 0.7279, 0.5938], ["Hf", 0.8488, 0.8888, 0.9097], ["Mg", 0.6453, 0.2012, 0.5189], ["O", 0.5037, 0.5605, 0.5481], ["Mg", 0.0282, 0.728, 0.6789], ["Mg", 0.5903, 0.648, 0.915], ["O", 0.6153, 0.607, 0.4558], ["O", 0.6981, 0.977, 0.6501], ["O", 0.7056, 0.7727, 0.7207], ["O", 0.9785, 0.9487, 0.4894], ["Mg", 0.7395, 0.3325, 0.6679], ["O", 0.303, 0.8347, 0.566], ["Mg", 0.2846, 0.4737, 0.6394], ["O", 0.4852, 0.3706, 0.7952], ["O", 0.3322, 0.4506, 0.7008], ["Mg", 0.4454, 0.315, 0.699]]}, "definitions": "The barrier for holes is the channel's valence edge less the insulator's, and that for electrons is the insulator's conduction edge less the channel's. By our own rule, the glass's valence edge passes over one filled level for every 20 anions, which in oxides usually puts it 0.2 to 0.7 eV under the highest, and with nitrogen can put it further. Its conduction edge passes over up to as many empty levels that are spread over fewer than ten atoms.", "run_times": ["r²SCAN and HSE06 on the channel's crystal in our DFT code (8 atoms): 40 s on 16 vCPUs (AMD EPYC).", "melt, quench and vibrations of the glass with PET-MAD, 6 runs (115 atoms): 2,476 to 5,601 s each on 4 vCPUs (AMD EPYC).", "r²SCAN relaxation of the glass in our DFT code, 6 runs (115 atoms): 113 to 581 s each on 16 vCPUs (AMD EPYC, Intel Xeon).", "levels of the glass in our DFT code, once with HSE06 and twice with dielectric-dependent PBE0, 6 runs (115 atoms): 352 to 670 s each on 16 vCPUs (AMD EPYC, Intel Xeon).", "melt and quench of the insulator on the channel with PET-MAD, 10 runs (242 atoms): 709 to 1,594 s each on 16 vCPUs (AMD EPYC, Intel Xeon).", "r²SCAN relaxation of the stack in our DFT code, 10 runs (242 atoms): 151 to 756 s each on 16 vCPUs (AMD EPYC, Intel Xeon)."]}